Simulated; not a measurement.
{"formula": "CaHfS3", "space_group": "Pnma", "property": "point defect", "of": {"defect": "Mn on Hf's site"}, "method": {"name": "HSE06 supercell at one k-point, with the atoms held where r²SCAN left them after a search in PBEsol, and corrected for its size", "program": "VASP 6.6.1, with our DFT code for the band gap and the permittivities, and pydefect 0.10.1 for the correction", "known_error": "Twelve levels of V to Ni in five semiconductors, none an oxide or halide, lay 0.2 eV too near the valence band on average and up to 0.75."}, "notes": ["Charges from +4 to −3 were calculated, in a supercell of 60 atoms whose images lie 9.6 Å apart. There, at one mean-value k-point, away from Γ, VASP relaxed 44 defect structures with PBEsol, and then, with r²SCAN, the best at each charge that the defect held. A relaxation stops, often at its first step in the second functional, once it is predicted to gain under 4 meV more in the first or 8 meV in the second, and that gain is counted. One that runs out of steps may have up to 50 meV left. The size correction (after Kumagai and Oba) uses a static permittivity of 32 to 34 by axis.", "Where Mn has a partly filled d or f shell, its levels are less sure, since its structures and spins come from semilocal functionals, and a hybrid too can misplace such a shell.", "Only the nearest neighbours are listed, so longer bonds may be left out.", "The remaining notes are on the crystal's structure and ground state.", "The gap in r²SCAN is typically 20 to 30% too narrow, by our tests."], "values": {"host_band_gap_eV": 2.34, "stable_charges": [0, -1, -2], "transition_levels": [{"charges": "0/-1", "above_valence_band_eV": 0.36, "below_conduction_band_eV": 1.98}, {"charges": "-1/-2", "above_valence_band_eV": 0.71, "below_conduction_band_eV": 1.63}]}, "structure": {"cell": {"a": 6.999, "b": 9.562, "c": 6.533}, "sites": [["Ca", "4c", 0.0908, 0.25, 0.4681], ["Hf", "4a", 0, 0, 0], ["S", "4c", 0.4672, 0.25, 0.622], ["S", "8d", 0.1911, 0.5616, 0.6841]], "relaxed_in": "r²SCAN", "starting_structure": "a calculated one from the Materials Project"}, "ground_state": {"method": "r²SCAN", "program": "our DFT code", "energy_above_hull_meV_per_atom": 30, "magnetic_order": "none"}, "notes_on_the_results": {"notes": ["VASP then ran HSE06 on six of the defect's structures and on the perfect cell, with the atoms held. Those are the states that were stable in r²SCAN or might become so, with any other spin that lay lowest in PBEsol but that neither of the two could hold, and the hybrid hasn't tested any other charge. The valence-band top is the perfect cell's highest level, moved by r²SCAN's step from its k-point to the true top, and the gap of 2.3 eV is HSE06's by our DFT code. These values leave out spin–orbit coupling, which narrows the ground state's gap by 0.06 eV.", "As the Fermi level rises through the gap, the defect's charge goes from 0 to −1, then −2. (0/−1) lies 0.36 eV above the valence-band top and 1.98 eV below the conduction-band bottom. (−1/−2) lies 0.71 eV above the valence-band top and 1.63 eV below the conduction-band bottom. No positive state was found to be stable in the gap (though the crossing (+1/0) lies only 0.15 eV inside the valence band).", "Counting from the valence-band top, the study from r²SCAN's energies, in the same gap, has (0/−1) at 0.72 eV; (−1/−2) at 1.02 eV.", "At a charge of 0, with three unpaired electrons and 85% of the atoms' spin on one Mn, it has 6 S at 2.42 to 2.45 Å, where Hf had 6 S at 2.53 Å. At a charge of −1, with four unpaired electrons and 91% of the atoms' spin on one Mn, it has 6 S at 2.45 to 2.60 Å, where Hf had 6 S at 2.53 Å. At a charge of −2, with five unpaired electrons and 96% of the atoms' spin on one Mn, it has 6 S at 2.55 to 2.58 Å, where Hf had 6 S at 2.53 Å.", "In HSE06 some of the charge is in a band at a charge of +4 and +3, so those are left out."]}, "run_times": {"this_property": ["Our DFT code, r²SCAN single point (20 atoms, 24 k-points): 15 s on 4 vCPUs (AMD EPYC).", "Our DFT code, HSE06 single point with band energies (20 atoms, 24 k-points, bands at 4 k-points): 3.3 min on 16 vCPUs (AMD EPYC).", "Our DFT code, r²SCAN single point with band energies (20 atoms, 54 k-points, bands at 4 k-points): 21 s on 4 vCPUs (AMD EPYC).", "Our DFT code, r²SCAN DFPT Γ-point phonons, permittivity and Born charges with their ground state (20 atoms, 36 k-points, further k-points of its own for the field's response): 2.5 min on 16 vCPUs (AMD EPYC).", "pydefect, finite-size charge corrections, 55 runs: 2 to 3 s each on 4 vCPUs (AMD EPYC), summing to 2.4 min.", "Its runs, timed or not, include those on the perfect crystal, and the semilocal search for the defect's structures."]}}